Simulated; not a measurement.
{"material": "amorphous SiO₂/largely crystalline HfO₂ with an oxide layer of 75% Ba and 25% Sc", "family": "dipole layers between amorphous silica and largely crystalline hafnia", "design": {"dopant": "Ba", "codopant": "Sc", "share": 25}, "added_cations_1e14_per_cm2": {"Ba": 5.44, "Sc": 1.81}, "method": "Learned potentials made this structure. NEP89 quenched the two films, and PET-MAD relaxed them, and then, with every mass set to 25 u, melted the middle of the stack at 5000 K, held it at 3200 K for 4.5 ps, cooled it to 1400 K in 9 ps and then to 100 K, and relaxed it. r²SCAN at 500 eV (PAW, Γ point, dipole correction) then relaxed it for up to 12 steps, towards 0.12 eV/Å. Atoms tagged 0 stayed where the potentials put them, and those tagged 2 moved as one body. The undoped stacks' and crystalline oxides' values were calculated beforehand in the DFT code, with the same PAW files. A threshold shift is the vacuum step of a blank, which is the same stack with a layer of HfO₂, less this stack's.", "check_against_measurements": "This method missed its check: for six elements, differences between mean shifts were 0.32 V off, where 0.25 was allowed and predicting no change gives 0.44. That supports a large change's direction, and not its size. The other quantities are unchecked. No measured shift was compared for Ba. Measured with Sc alone, in other stacks: −0.05 V for a whole film of its oxide, with fixed charge taken out (Adachi et al., ECS Transactions 11(4), 157, 2007).", "limits": "There is no silicon channel, gate metal or fixed charge, and the layer was put at the interface by hand. The potentials have no explicit long-range electrostatics. PET-MAD's energies favour large dipoles more than r²SCAN's do, so it probably exaggerates differences between layers. The slab's free faces can set its gap. The melt's height is fixed by an assumed volume for each oxide, which the added thickness mostly repeats.", "note": "This is one small glass. Its step scatters from glass to glass by 0.6 to 1.2 V, depending on the layer, so only the mean of many is a prediction. A state's shares are as the DFT code divides it among the atoms, and another division would give other shares.", "zero_of_the_shifts": "The blank only adds HfO₂ to HfO₂, which should shift nothing, yet its vacuum step lies 0.26 ± 0.05 V from that of the stack with no layer, for an unknown cause. So the zero of these shifts is unsure by about that much, and those from the blank were mostly more negative than the measured ones.", "threshold_shift_of_all_cells_V": {"mean": -1.13, "standard_error": 0.088, "cells": 126, "mean_from_the_stack_with_no_layer": -0.873}, "r2SCAN": {"vacuum_step_hafnia_less_silica_eV": -0.428, "slab_gap_eV": 3.847, "highest_filled_state_shares": {"O": 0.92, "Si": 0.04, "Hf": 0.0, "Ba": 0.04, "Sc": 0.0}, "lowest_empty_state_shares": {"O": 0.63, "Si": 0.15, "Hf": 0.0, "Ba": 0.21, "Sc": 0.01}, "threshold_shift_V": -0.862, "largest_force_left_eV_per_angstrom": 0.055, "dopants": {"Ba": {"effective_coordination_number": 5.01, "oxygen_bond_angstrom": 2.695, "share_of_its_oxygens_on_Si": 0.78, "share_of_its_oxygens_on_Hf": 0.26}, "Sc": {"effective_coordination_number": 4.8, "oxygen_bond_angstrom": 2.03, "share_of_its_oxygens_on_Si": 0.8, "share_of_its_oxygens_on_Hf": 0.3}}, "Si_O_Si_bridges": 40, "oxygens_on_one_Si": 16, "O_O_bonds": 0}, "structure_from_the_learned_potentials": {"cell_angstrom": [10.5, 10.5, 30.0], "elements": "O Si O Si O O O Si Si Si Si O O O O O O O Si O O O O O O O O Si Si O O O Si Si Si Si O O O O O Si O Si Si O O Si O O O Si Si Si O O Si O O O O O O O O O O Si Si O O Si O O O Hf Hf O O O O Hf Hf O O Hf O O O Hf Hf O Hf O O O O O O Hf Hf Hf O Hf Hf O O O O O O O O O Hf Hf Hf O O O O Hf Hf O O O Hf O O Hf O Hf Hf O Hf O O O O Hf O O O O O Ba Ba O Ba Sc Ba O Ba Sc O O O O Ba O O", "tags": "00011100100010000111001100100010110000110000111000011111110011111011111012211122112222122111112111222211121111111112222122222211112121212212222211111111111111111", "positions_angstrom": [[5.39, 8.342, 6.116], [2.246, 3.444, 6.2], [2.34, 6.485, 8.184], [2.033, 6.048, 16.052], [0.124, 6.765, 12.377], [6.142, 7.222, 14.539], [1.194, 2.421, 5.482], [0.856, 8.887, 6.698], [8.96, 4.334, 9.815], [4.861, 2.137, 6.814], [2.404, 6.354, 6.555], [0.125, 1.775, 7.807], [9.568, 8.527, 10.687], [1.341, 10.381, 6.261], [5.27, 7.155, 8.432], [6.27, 3.005, 6.826], [5.158, 4.375, 8.675], [3.749, 3.576, 10.909], [3.212, 3.602, 12.473], [10.172, 4.306, 13.109], [3.773, 2.955, 5.907], [7.704, 4.504, 8.71], [8.11, 2.75, 13.548], [3.743, 7.668, 12.687], [3.962, 6.274, 6.186], [1.108, 8.76, 8.296], [2.57, 8.028, 10.318], [6.443, 4.4, 7.679], [5.823, 9.786, 6.73], [7.312, 9.922, 6.141], [7.919, 0.053, 10.857], [1.628, 7.661, 5.96], [0.796, 5.482, 13.242], [1.251, 1.413, 11.682], [0.986, 2.712, 8.787], [5.941, 8.342, 9.287], [6.418, 5.698, 6.687], [5.719, 9.681, 8.358], [1.52, 10.372, 11.694], [3.288, 9.246, 18.875], [4.353, 1.982, 8.366], [0.433, 1.247, 6.304], [5.031, 0.62, 6.256], [8.786, 10.09, 6.694], [1.63, 9.196, 16.212], [5.057, 8.587, 10.614], [0.937, 6.007, 14.77], [1.553, 7.498, 9.198], [9.752, 8.802, 6.43], [9.444, 0.815, 5.842], [1.853, 4.984, 5.865], [3.901, 7.497, 11.151], [9.885, 6.932, 10.908], [6.659, 8.397, 15.509], [2.218, 0.033, 16.968], [6.218, 4.312, 11.174], [9.299, 3.04, 12.535], [4.272, 6.055, 10.603], [0.121, 3.906, 9.435], [8.699, 10.322, 8.309], [7.514, 8.218, 9.443], [8.834, 5.749, 10.653], [2.198, 4.911, 12.674], [0.417, 6.578, 9.748], [1.457, 1.873, 10.086], [2.088, 3.343, 7.799], [4.39, 3.394, 13.522], [8.459, 9.532, 9.804], [4.929, 4.59, 10.302], [8.715, 3.225, 10.995], [10.29, 1.738, 12.363], [5.295, 6.881, 6.83], [8.393, 5.595, 19.15], [7.728, 0.561, 24.514], [7.4, 9.311, 22.7], [4.593, 5.806, 20.355], [7.32, 0.61, 19.179], [3.396, 4.043, 20.495], [10.169, 0.566, 24.463], [4.871, 9.318, 22.504], [6.027, 7.56, 20.809], [2.016, 4.15, 18.908], [1.037, 4.061, 22.989], [2.477, 4.06, 24.516], [4.918, 7.566, 24.462], [8.874, 5.812, 24.089], [0.752, 9.294, 18.896], [7.728, 4.061, 24.518], [2.15, 2.311, 22.701], [10.044, 2.213, 20.376], [7.235, 7.551, 19.109], [3.217, 2.302, 18.624], [6.999, 4.13, 18.74], [6.017, 0.63, 20.88], [2.478, 0.56, 24.515], [8.797, 0.552, 20.568], [5.282, 9.275, 15.689], [0.689, 2.258, 18.714], [7.4, 2.313, 22.702], [3.622, 5.811, 24.09], [3.623, 9.31, 24.089], [6.287, 4.063, 22.99], [0.775, 7.588, 20.858], [9.93, 5.944, 20.403], [9.905, 9.305, 20.38], [2.15, 9.311, 22.701], [5.981, 4.058, 20.748], [8.469, 2.777, 19.282], [0.824, 0.569, 20.799], [3.501, 0.591, 20.535], [6.066, 9.422, 18.953], [7.966, 0.778, 17.227], [5.91, 2.183, 18.758], [0.512, 4.054, 20.745], [4.592, 2.328, 20.332], [1.036, 0.562, 22.99], [8.874, 2.312, 24.091], [10.169, 4.067, 24.459], [10.123, 2.318, 22.505], [8.735, 7.611, 20.594], [7.728, 7.561, 24.515], [1.038, 7.562, 22.987], [8.873, 9.311, 24.09], [2.478, 7.56, 24.513], [10.122, 9.321, 22.503], [10.121, 5.82, 22.504], [4.647, 9.323, 20.395], [3.496, 7.544, 20.684], [0.051, 9.48, 15.952], [2.081, 7.574, 19.181], [2.15, 5.81, 22.701], [2.082, 0.505, 19.025], [6.287, 7.562, 22.989], [7.329, 7.889, 16.96], [6.287, 0.561, 22.989], [5.895, 5.923, 18.788], [7.4, 5.811, 22.703], [10.169, 7.566, 24.46], [3.211, 5.862, 18.805], [3.623, 2.31, 24.091], [4.872, 2.317, 22.507], [4.918, 4.066, 24.462], [4.918, 0.563, 24.461], [4.871, 5.82, 22.505], [8.553, 9.259, 18.806], [6.34, 1.901, 11.693], [3.276, 0.114, 9.422], [1.748, 7.567, 16.906], [10.173, 9.469, 13.305], [4.083, 7.912, 14.585], [4.675, 1.099, 16.51], [1.769, 4.668, 16.883], [6.284, 4.755, 14.449], [8.757, 9.508, 16.786], [2.389, 9.016, 14.815], [7.222, 3.947, 16.818], [7.904, 9.291, 14.941], [2.279, 2.275, 12.568], [9.43, 2.8, 16.525], [0.722, 5.898, 18.945], [3.511, 6.222, 15.465]]}, "structure_after_r2SCAN": {"cell_angstrom": [10.5, 10.5, 30.0], "elements": "O Si O Si O O O Si Si Si Si O O O O O O O Si O O O O O O O O Si Si O O O Si Si Si Si O O O O O Si O Si Si O O Si O O O Si Si Si O O Si O O O O O O O O O O Si Si O O Si O O O Hf Hf O O O O Hf Hf O O Hf O O O Hf Hf O Hf O O O O O O Hf Hf Hf O Hf Hf O O O O O O O O O Hf Hf Hf O O O O Hf Hf O O O Hf O O Hf O Hf Hf O Hf O O O O Hf O O O O O Ba Ba O Ba Sc Ba O Ba Sc O O O O Ba O O", "tags": "00011100100010000111001100100010110000110000111000011111110011111011111012211122112222122111112111222211121111111112222122222211112121212212222211111111111111111", "positions_angstrom": [[5.39, 8.342, 6.116], [2.246, 3.444, 6.2], [2.34, 6.485, 8.184], [1.905, 6.425, 15.886], [0.144, 6.803, 12.203], [5.969, 7.636, 14.245], [1.194, 2.421, 5.482], [0.856, 8.887, 6.698], [8.958, 4.336, 9.8], [4.861, 2.137, 6.814], [2.404, 6.354, 6.555], [0.125, 1.775, 7.807], [9.578, 8.557, 10.585], [1.341, 10.381, 6.261], [5.27, 7.155, 8.432], [6.27, 3.005, 6.826], [5.158, 4.375, 8.675], [3.748, 3.58, 10.937], [3.194, 3.628, 12.492], [10.204, 4.377, 13.061], [3.773, 2.955, 5.907], [7.704, 4.504, 8.71], [8.157, 2.842, 13.539], [3.601, 7.642, 12.638], [3.962, 6.274, 6.186], [1.108, 8.76, 8.296], [2.559, 8.022, 10.304], [6.443, 4.4, 7.679], [5.823, 9.786, 6.73], [7.312, 9.922, 6.141], [7.884, 0.047, 10.838], [1.628, 7.661, 5.96], [0.803, 5.589, 13.137], [1.274, 1.448, 11.666], [0.986, 2.712, 8.787], [5.941, 8.342, 9.287], [6.418, 5.698, 6.687], [5.719, 9.681, 8.358], [1.563, 10.411, 11.61], [3.022, 9.689, 18.542], [4.353, 1.982, 8.366], [0.433, 1.247, 6.304], [5.031, 0.62, 6.256], [8.786, 10.09, 6.694], [1.444, 9.595, 15.949], [5.053, 8.57, 10.615], [0.865, 6.335, 14.565], [1.553, 7.498, 9.198], [9.752, 8.802, 6.43], [9.444, 0.815, 5.842], [1.853, 4.984, 5.865], [3.885, 7.482, 11.127], [9.854, 6.955, 10.787], [6.497, 8.862, 15.14], [2.012, 0.472, 16.632], [6.198, 4.306, 11.217], [9.336, 3.097, 12.509], [4.292, 6.046, 10.595], [0.121, 3.906, 9.435], [8.699, 10.322, 8.309], [7.51, 8.216, 9.423], [8.799, 5.768, 10.606], [2.209, 4.956, 12.651], [0.352, 6.584, 9.607], [1.503, 1.921, 10.082], [2.088, 3.343, 7.799], [4.336, 3.438, 13.594], [8.443, 9.543, 9.778], [4.929, 4.568, 10.308], [8.708, 3.25, 10.988], [10.303, 1.782, 12.314], [5.295, 6.881, 6.83], [8.11, 6.062, 18.791], [7.431, 1.032, 24.152], [7.103, 9.782, 22.338], [4.333, 6.268, 20.002], [7.039, 1.071, 18.804], [3.129, 4.497, 20.193], [9.872, 1.037, 24.101], [4.574, 9.788, 22.142], [5.754, 8.026, 20.443], [1.739, 4.574, 18.655], [0.74, 4.532, 22.627], [2.18, 4.531, 24.154], [4.621, 8.036, 24.1], [8.576, 6.282, 23.727], [0.491, 9.752, 18.539], [7.431, 4.532, 24.156], [1.853, 2.782, 22.339], [9.75, 2.668, 20.023], [6.971, 8.005, 18.755], [2.945, 2.771, 18.3], [6.723, 4.598, 18.356], [5.74, 1.111, 20.506], [2.181, 1.031, 24.153], [8.513, 1.017, 20.191], [5.143, 9.791, 15.25], [0.412, 2.687, 18.373], [7.103, 2.783, 22.34], [3.325, 6.281, 23.728], [3.326, 9.78, 23.727], [5.99, 4.533, 22.628], [0.482, 8.056, 20.511], [9.644, 6.409, 20.04], [9.633, 9.769, 20.019], [1.853, 9.782, 22.339], [5.708, 4.522, 20.374], [8.196, 3.266, 18.928], [0.539, 1.027, 20.443], [3.228, 1.052, 20.184], [5.8, 9.887, 18.589], [7.742, 1.233, 16.878], [5.64, 2.653, 18.369], [0.237, 4.512, 20.383], [4.332, 2.788, 19.973], [0.739, 1.032, 22.628], [8.577, 2.782, 23.729], [9.872, 4.537, 24.098], [9.826, 2.789, 22.143], [8.456, 8.076, 20.236], [7.431, 8.032, 24.153], [0.74, 8.032, 22.625], [8.576, 9.782, 23.728], [2.18, 8.03, 24.151], [9.824, 9.791, 22.142], [9.824, 6.291, 22.142], [4.384, 9.784, 20.033], [3.23, 8.005, 20.364], [-0.134, 9.834, 15.686], [1.816, 8.024, 18.884], [1.853, 6.28, 22.339], [1.82, 0.962, 18.693], [5.99, 8.032, 22.627], [7.102, 8.377, 16.612], [5.99, 1.031, 22.627], [5.618, 6.392, 18.415], [7.103, 6.281, 22.341], [9.872, 8.037, 24.098], [2.929, 6.306, 18.501], [3.326, 2.781, 23.729], [4.575, 2.788, 22.145], [4.621, 4.536, 24.1], [4.621, 1.034, 24.099], [4.574, 6.291, 22.144], [8.288, 9.719, 18.458], [6.393, 1.852, 11.865], [3.267, 0.103, 9.413], [1.569, 7.975, 16.643], [10.158, 9.481, 13.147], [3.916, 8.266, 14.45], [4.372, 1.68, 16.076], [1.553, 5.034, 16.643], [6.175, 5.161, 14.093], [8.548, 9.968, 16.469], [2.192, 9.357, 14.548], [6.999, 4.416, 16.442], [7.779, 9.684, 14.564], [2.267, 2.302, 12.597], [9.231, 3.247, 16.217], [0.439, 6.373, 18.597], [3.409, 6.584, 15.379]]}, "run_times": ["melt and quench of 2 cells with the learned potential PET-MAD, 64 runs (161 atoms): 2,143 to 4,355 s each on 4 vCPUs (AMD EPYC, Intel Xeon).", "r²SCAN relaxation, 127 runs (161 atoms): 105 to 1,159 s each on 16 vCPUs (AMD EPYC, Intel Xeon).", "HSE06 single point, 4 runs (161 atoms): 403 to 1,160 s each on 16 vCPUs (AMD EPYC, Intel Xeon)."]}